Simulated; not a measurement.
{"formula": "C13H13N3O", "space_group": "Pc", "property": "spin–orbit splittings at the band edges", "method": {"name": "r²SCAN with spin–orbit coupling", "program": "dft", "known_error": "In our tests on 11 semiconductors with no atom heavier than tellurium, r²SCAN's split-off energies were typically 5% under the measured ones (in Carrier and Wei, arXiv:cond-mat/0403409), while its gaps are usually too narrow, and its spin splittings have had only one test against measurement (Sakano et al., arXiv:1205.3005)."}, "notes": ["The bands, and so the gap, were made self-consistent with spin–orbit coupling, with no atom moved.", "Coordinates of k are in the reciprocal axes of the conventional cell.", "The remaining notes are on the crystal's structure and ground state.", "In a crystal of molecules, the gap in r²SCAN+rVV10 was typically 35 to 45% narrower than by G₀W₀ in our tests."], "values": {"r²SCAN_gap_without_the_coupling_eV": 3.15, "r²SCAN_gap_with_the_coupling_eV": 3.15, "valence_top_at": "zone-boundary point k = (0.5, 0.5, 0)", "conduction_bottom_at": "near k = (0.33, 0.5, −0.75)", "valence_spin_splitting_meV": 0, "valence_spin_splitting_coefficient_α_eV_Å": "under 0.05", "conduction_spin_splitting_meV": 0}, "structure": {"cell": {"a": 6.465, "b": 7.986, "c": 12.309, "beta": 120.84}, "sites": [["C", "2a", 0, 0.0177, 0], ["C", "2a", 0.007, 0.476, 0.5282], ["C", "2a", 0.0101, 0.4129, 0.4233], ["C", "2a", 0.209, 0.3302, 0.4342], ["C", "2a", 0.2123, 0.4518, 0.6469], ["C", "2a", 0.2258, 0.9121, 0.5829], ["C", "2a", 0.2522, 0.1725, 0.9043], ["C", "2a", 0.3527, 0.1651, 0.0346], ["C", "2a", 0.4132, 0.3065, 0.554], ["C", "2a", 0.4118, 0.3683, 0.66], ["C", "2a", 0.6681, 0.1489, 0.4914], ["C", "2a", 0.7917, 0.433, 0.0141], ["C", "2a", 0.9101, 0.0334, 0.8699], ["H", "2a", 0.2055, 0.2796, 0.3519], ["H", "2a", 0.2163, 0.5013, 0.2308], ["H", "2a", 0.2999, 0.0822, 0.1844], ["H", "2a", 0.3454, 0.2312, 0.8621], ["H", "2a", 0.5274, 0.2205, 0.0975], ["H", "2a", 0.5688, 0.3485, 0.7533], ["H", "2a", 0.6238, 0.4929, 0.9436], ["H", "2a", 0.7517, 0.2077, 0.6693], ["H", "2a", 0.7351, 0.0167, 0.302], ["H", "2a", 0.7876, 0.3031, 0.9848], ["H", "2a", 0.7945, 0.4307, 0.1035], ["H", "2a", 0.8503, 0.426, 0.33], ["H", "2a", 0.9674, 0.0614, 0.6496], ["O", "2a", 0.5409, 0.1615, 0.3762], ["N", "2a", 0.0347, 0.1089, 0.8244], ["N", "2a", 0.6196, 0.2211, 0.5768], ["N", "2a", 0.8799, 0.0587, 0.5527]], "relaxed_in": "r²SCAN+rVV10", "starting_structure": "a measured one from the Crystallography Open Database"}, "ground_state": {"method": "r²SCAN+rVV10", "program": "dft", "energy_above_hull_meV_per_atom": 159, "magnetic_order": "none"}, "notes_on_the_results": {"notes": ["Without the coupling, neither edge is a threefold level that lies clear of the other bands, so no split-off energy is given.", "Spins at the valence edge: the band's two branches lie within 1 meV of each other. Near the zone-boundary point k = (0.5, 0.5, 0) they have no splitting that is linear in k, or one with a coefficient under 0.05 eV Å.", "Spins at the conduction edge: the band's two branches lie within 1 meV of each other. The edge lies 0.170 Å⁻¹ from the zone-boundary point k = (0.5, 0.5, 0), where time reversal makes them meet, and 1.7 meV lower than the band there. That is more than the splitting, so the edge has been moved by something else, and no linear coefficient describes it.", "The remaining notes are on the crystal's structure and ground state.", "Its volume ends 6% smaller than in the measured structure from which it began. The calculation leaves out thermal and zero-point expansion."]}, "run_times": {"this_property": ["r²SCAN single point, 2 runs (60 atoms): 21 s (24 k-points) and 27 s (72 k-points) on 16 vCPUs (Intel Xeon).", "r²SCAN single point with band energies, 2 runs (60 atoms, 24 k-points): 29 s (bands at 43 k-points) and 31 s (bands at 55 k-points) on 16 vCPUs (Intel Xeon).", "r²SCAN+SOC single point with band energies (60 atoms, 24 k-points, with a search for the band edges over many further k-points): 90 s on 16 vCPUs (AMD EPYC).", "Together these used 53 vCPU-minutes."]}}